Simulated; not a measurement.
{"formula": "Zr11Sb18", "space_group": "I-42d", "property": "Bader charges", "method": {"name": "r²SCAN, with Bader's analysis of the density", "program": "our DFT code", "known_error": "In our tests on over 100 crystals, our DFT code's and VASP's mean charges of an element differed by 0.01 e in the median, and by about 0.3 e at most, in perchlorates, where our DFT code's match a calculation with all the electrons."}, "notes": ["Sites are numbered by element in the order of the structure's list, and are given only where an element's atoms differ by 0.05 e or more.", "A Bader charge is not an oxidation state: in a salt it's usually smaller, and in an alloy it also counts how the atoms share the space.", "Our own script averages the atoms' charges, and gives any maximum of the density on a bond between two like atoms of a non-metal or metalloid to those atoms.", "Electrons between the atoms, as in an electride, count as an atom's unless the density has a maximum there.", "The values leave out spin–orbit coupling."], "values": {"mean_charges_e": {"Zr": 1.4, "Sb": -0.85}, "charges_of_unlike_sites_e": {"Sb1": -0.82, "Sb2": -0.88, "Sb3": -0.86, "Sb4": -0.86, "Sb5": -0.84}, "mean_basin_volumes_Å3": {"Zr": 16.0, "Sb": 29.3}}, "structure": {"cell": {"a": 6.823, "c": 60.42}, "sites": [["Zr", "4a", 0, 0, 0], ["Zr", "8c", 0, 0, 0.0889], ["Zr", "8c", 0, 0, 0.1834], ["Zr", "8c", 0, 0, 0.2739], ["Zr", "8c", 0, 0, 0.363], ["Zr", "8c", 0, 0, 0.452], ["Sb", "8d", 0.1596, 0.25, 0.125], ["Sb", "16e", 0.1544, 0.2039, 0.4039], ["Sb", "16e", 0.1565, 0.7249, 0.4849], ["Sb", "16e", 0.1576, 0.6806, 0.2077], ["Sb", "16e", 0.1608, 0.1674, 0.6808]], "relaxed_in": "r²SCAN", "starting_structure": "a measured one from the Crystallography Open Database"}, "ground_state": {"method": "r²SCAN", "program": "our DFT code", "energy_above_hull_meV_per_atom": 23, "magnetic_order": "none"}, "run_times": {"this_property": ["Our DFT code, r²SCAN single point with Bader charges (58 atoms, 81 k-points): 2.3 min on 16 vCPUs (AMD EPYC)."]}}